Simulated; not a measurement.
{"material": "Lu4B3C4", "space_group": "P-1 (2)", "method": "Plane-wave PAW DFT in our DFT code, on a perfect, fully ordered crystal, which may really be disordered, or stable only at another pressure or temperature. The main method, r²SCAN, relaxed it at 0 K within its space group, and searched its primitive cell for a lower electronic or magnetic state. Its Fermi surface is in r²SCAN, PBEsol, LAK (the meta-GGA of Lebeda, Aschebrock and Kümmel), HSE06 and r²SCAN with spin–orbit coupling, all from that structure and any moments, with no further search. Spin–orbit coupling is left out unless it's named. The interpolated bands were cut into sheets at a row of energies, for a thermal mean at 295 K, and Chambers's formula was summed over the electrons' semiclassical orbits on them, without magnetic breakdown. Except in any section on phonons, the scattering isn't calculated. Every state is assumed to have either the same mean free path λ or the same relaxation time, whose size then cancels from the weak-field Hall coefficient.", "definitions": "The Hall tensor R is that of E = (R B) × J, and is negative for electrons. Its mean is a third of its trace. The Hall density is 1/|eR|, from that mean, and counts the carriers only for a single round pocket. ρλ is the resistivity times an equal path, and its mean is that of the mean conductivity. The Hall mobility is the size of the mean R over the mean resistivity, so in an anisotropic metal it mixes directions. It's left out where the anisotropy is extreme, or puts it above the mobility for every choice of axes. The ballistic conductance is per area of the named plane. x lies along a, y in the plane of a and b, and z at right angles to both.", "tests": "Our tests, as shares of a Hall tensor's largest component (or of 0.5e-10 m³/C, if that is more), for assumed scattering: in the main method, finer meshes and sheets moved about 4,000 metals' tensors at 0 K by a median 0.3%, about one in 100 by over 10%, and the worst by 56%. Our own sum over the triangles stands in for the orbits where the usual sheets failed, where ρλ differs over tenfold between directions, or where the tensors at 0 and 295 K lie very far apart. In PBEsol, VASP with BoltzTraP2 repeated 131 cells of up to 8 atoms within a median 2.5% for equal paths and 5% for equal times, though a tenth were over about 20% off, and the worst 73%. The finer settings moved the mean transverse magnetoresistance at 100 T nm by a median 0.3% of itself and up to 20%, where it's over 0.001%. HSE06's k-mesh is twice as coarse as the others', and neither it nor the phonons' meshes were tested.", "lab_check": "Our Hall coefficients missed their lab check, which was fixed beforehand for equal paths. In 15 nonmagnetic compounds at room temperature, two of them silicides and none an aluminide, the main method's differed from the measured ones by a median 59%, with one sign wrong, and 5 of 14 elements' signs were wrong too. For equal times the compounds' differed by 57%, with no sign wrong. With the phonons' own scattering they differed by 39%, with no sign wrong, in the 14 that gave a value. Most of the measurements are of films or were read off figures, and three doubtful ones were left out. Other studies of three of our worst misses, which we looked for only afterwards, differ from those used by up to tenfold and lie nearer to ours, so these figures may overstate our errors up to twofold.", "doubts": ["Some of these results are doubtful; see the notes after them."], "with_the_phonons'_scattering": "Its phonons weren't calculated, so its stability is unchecked too.", "Hall_coefficient_at_295_K_for_assumed_scattering_1e-10_m3_C": {"r²SCAN": {"equal_mean_free_paths": {"xx": -0.998, "xy": 0.007, "xz": -0.001, "yx": 0.012, "yy": 1.39, "yz": 0.246, "zx": -0.001, "zy": 0.066, "zz": 0.73, "mean": 0.375}, "equal_relaxation_times": {"xx": -0.67, "xy": 0.01, "xz": 0.005, "yx": 0.008, "yy": -0.343, "yz": 0.201, "zx": 0.001, "zy": 0.064, "zz": -0.636, "mean": -0.549}}, "PBEsol": {"equal_mean_free_paths": {"xx": 0.1, "xy": 0.017, "xz": 0.075, "yx": 0.015, "yy": 2.18, "yz": 0.331, "zx": 0.031, "zy": 0.145, "zz": 2.6, "mean": 1.63}, "equal_relaxation_times": {"xx": 0.229, "xy": 0.012, "xz": 0.017, "yx": 0.01, "yy": 0.771, "yz": 0.251, "zx": 0.006, "zy": 0.102, "zz": 0.32, "mean": 0.44}}, "LAK": {"equal_mean_free_paths": {"xx": -1.22, "xy": 0.003, "xz": 0.085, "yx": 0.002, "yy": 0.368, "yz": 0.217, "zx": 0.02, "zy": 0.061, "zz": 0.557, "mean": -0.097}, "equal_relaxation_times": {"xx": -0.931, "xy": 0.009, "xz": 0.005, "yx": 0.007, "yy": -0.975, "yz": 0.164, "zx": 0.001, "zy": 0.051, "zz": -0.916, "mean": -0.941}}, "HSE06": {"equal_mean_free_paths": {"xx": -1.36, "xy": 0.001, "xz": 0.082, "yx": 0.0, "yy": 0.343, "yz": 0.151, "zx": 0.017, "zy": 0.037, "zz": 0.531, "mean": -0.163}, "equal_relaxation_times": {"xx": -1.07, "xy": 0.008, "xz": 0.005, "yx": 0.006, "yy": -1.18, "yz": 0.138, "zx": 0.001, "zy": 0.036, "zz": -1.27, "mean": -1.17}}, "r²SCAN with spin–orbit coupling": {"equal_mean_free_paths": {"xx": -1.1, "xy": 0.01, "xz": 0.001, "yx": 0.009, "yy": 1.23, "yz": 0.128, "zx": 0.0, "zy": 0.033, "zz": 0.736, "mean": 0.289}, "equal_relaxation_times": {"xx": -0.663, "xy": 0.011, "xz": 0.006, "yx": 0.008, "yy": -0.389, "yz": 0.147, "zx": 0.002, "zy": 0.045, "zz": -0.732, "mean": -0.594}}}, "its_mean_for_equal_paths": {"sign": "The methods disagree on its sign.", "range_across_methods_1e-10_m3_C": 1.79, "as_percent_of_their_mean_size": 350.0, "equal_times_give_the_opposite_sign_in": ["r²SCAN", "r²SCAN with spin–orbit coupling"]}, "from_that_mean": {"PBEsol": {"sign": "as of holes", "Hall_density_1e22_per_cm3": 3.84, "Hall_density_per_atom": 0.481, "Hall_mobility_for_each_nm_of_path_cm2_V_s": 0.686}, "HSE06": {"sign": "as of electrons", "Hall_density_1e22_per_cm3": 38.4, "Hall_density_per_atom": 4.81, "Hall_mobility_for_each_nm_of_path_cm2_V_s": 0.0619}}, "by_band_in_r²SCAN_for_equal_paths": {"about": "The bands near the Fermi level, upwards in energy, but for those with next to no part. Two that a screw axis sticks together on a face of the zone count as one.", "bands": [{"percent_of_the_conductivity": 0.1, "part_of_the_mean_Hall_coefficient_1e-10_m3_C": 0.051}, {"percent_of_the_conductivity": 10.7, "part_of_the_mean_Hall_coefficient_1e-10_m3_C": 1.58}, {"percent_of_the_conductivity": 19.9, "part_of_the_mean_Hall_coefficient_1e-10_m3_C": 1.08}, {"percent_of_the_conductivity": 47.5, "part_of_the_mean_Hall_coefficient_1e-10_m3_C": -1.1}, {"percent_of_the_conductivity": 21.8, "part_of_the_mean_Hall_coefficient_1e-10_m3_C": -1.24}]}, "magnetoresistance": {"about": "The rise of the resistivity in a field, in % and to no finer than 0.001, for equal paths. It depends only on the field times the path. A mean is over fields and currents along x, y and z. These values have no lab check.", "transverse_mean": {"r²SCAN": {"100 T nm": 1.2, "1000 T nm": 42.0}, "PBEsol": {"100 T nm": 1.5, "1000 T nm": 45.0}, "LAK": {"100 T nm": 1.0, "1000 T nm": 41.0}, "HSE06": {"100 T nm": 1.1, "1000 T nm": 41.0}, "r²SCAN with spin–orbit coupling": {"100 T nm": 1.2, "1000 T nm": 42.0}}, "longitudinal_mean": {"r²SCAN": {"100 T nm": 0.64, "1000 T nm": 19.0}, "PBEsol": {"100 T nm": 0.72, "1000 T nm": 19.0}, "LAK": {"100 T nm": 0.56, "1000 T nm": 18.0}, "HSE06": {"100 T nm": 0.59, "1000 T nm": 18.0}, "r²SCAN with spin–orbit coupling": {"100 T nm": 0.59, "1000 T nm": 18.0}}, "in_r²SCAN_at_100_T_nm": {"field along x": {"current along x": 0.35, "current along y": 0.36, "current along z": 2.2}, "field along y": {"current along x": 0.42, "current along y": 0.24, "current along z": 2.3}, "field along z": {"current along x": 1.1, "current along y": 0.99, "current along z": 1.3}}}, "Fermi_surface": {"r²SCAN": {"rho_lambda_1e-16_ohm_m2": {"xx": 18.4, "xy": 0.00277, "xz": -0.00641, "yx": 0.00277, "yy": 19.8, "yz": 0.935, "zx": -0.00641, "zy": 0.935, "zz": 64.7, "mean": 24.9}, "mean_speed_1e5_m_s": 6.32, "ballistic_conductance_1e15_S_m2": {"(001)": 0.187, "(100)": 0.341, "(010)": 0.323, "(110)": 0.369, "(101)": 0.327, "(011)": 0.314, "(111)": 0.353}}, "PBEsol": {"rho_lambda_1e-16_ohm_m2": {"xx": 18.3, "xy": 0.0027, "xz": 0.00959, "yx": 0.0027, "yy": 19.7, "yz": 0.804, "zx": 0.00959, "zy": 0.804, "zz": 48.0, "mean": 23.7}, "mean_speed_1e5_m_s": 5.79, "ballistic_conductance_1e15_S_m2": {"(001)": 0.22, "(100)": 0.352, "(010)": 0.336, "(110)": 0.377, "(101)": 0.342, "(011)": 0.328, "(111)": 0.361}}, "LAK": {"rho_lambda_1e-16_ohm_m2": {"xx": 18.2, "xy": 0.00386, "xz": -0.0147, "yx": 0.00386, "yy": 20.5, "yz": 0.657, "zx": -0.0147, "zy": 0.657, "zz": 74.6, "mean": 25.6}, "mean_speed_1e5_m_s": 6.51, "ballistic_conductance_1e15_S_m2": {"(001)": 0.172, "(100)": 0.34, "(010)": 0.311, "(110)": 0.364, "(101)": 0.324, "(011)": 0.302, "(111)": 0.348}}, "HSE06": {"rho_lambda_1e-16_ohm_m2": {"xx": 18.4, "xy": 0.00489, "xz": -0.0119, "yx": 0.00489, "yy": 20.7, "yz": 0.584, "zx": -0.0119, "zy": 0.584, "zz": 86.3, "mean": 26.3}, "mean_speed_1e5_m_s": 7.51, "ballistic_conductance_1e15_S_m2": {"(001)": 0.159, "(100)": 0.333, "(010)": 0.303, "(110)": 0.358, "(101)": 0.316, "(011)": 0.294, "(111)": 0.343}}, "r²SCAN with spin–orbit coupling": {"rho_lambda_1e-16_ohm_m2": {"xx": 18.5, "xy": 0.00247, "xz": -0.00537, "yx": 0.00247, "yy": 19.8, "yz": 0.885, "zx": -0.00537, "zy": 0.885, "zz": 64.4, "mean": 25.0}, "mean_speed_1e5_m_s": 6.28, "ballistic_conductance_1e15_S_m2": {"(001)": 0.187, "(100)": 0.34, "(010)": 0.323, "(110)": 0.369, "(101)": 0.327, "(011)": 0.314, "(111)": 0.353}}}, "at_0_K": {"Hall_coefficient_1e-10_m3_C": {"r²SCAN": {"equal_mean_free_paths": {"xx": -0.134, "xy": 0.01, "xz": -0.031, "yx": 0.01, "yy": 2.18, "yz": 0.828, "zx": -0.009, "zy": 0.231, "zz": 0.846, "mean": 0.965}, "equal_relaxation_times": {"xx": -0.715, "xy": 0.01, "xz": 0.004, "yx": 0.008, "yy": -0.243, "yz": 0.277, "zx": 0.001, "zy": 0.088, "zz": -0.615, "mean": -0.524}}}, "largest_change_of_a_component_with_finer_meshes_and_sheets_in_r²SCAN": {"equal_mean_free_paths": {"1e-10_m3_C": 0.019, "percent_of_the_largest_component": 0.9}, "equal_relaxation_times": {"1e-10_m3_C": 0.002, "percent_of_the_largest_component": 0.2}}}, "copper_calculated_likewise": {"Hall_coefficient_at_295_K_1e-10_m3_C": {"with_the_phonons'_scattering": {"r²SCAN": -0.399, "PBEsol": -0.389, "RPBE": -0.477}, "equal_mean_free_paths": {"r²SCAN": -0.357, "PBEsol": -0.358, "LAK": -0.35, "HSE06": -0.375}, "equal_relaxation_times": {"r²SCAN": -0.452, "PBEsol": -0.453, "LAK": -0.444, "HSE06": -0.472}}, "transverse_magnetoresistance_at_100_T_nm_percent": {"r²SCAN": 0.027, "PBEsol": 0.027, "LAK": 0.027, "HSE06": 0.028}}, "structure_in_r²SCAN": {"conventional_cell": {"lengths_A": [3.3964, 3.4824, 11.7802], "angles_deg": [92.4, 98.2, 90.0]}, "primitive_vectors_A": [[3.3964, 0.0, 0.0], [-0.0003, 3.4824, 0.0], [-1.6797, -0.4934, 11.6494]], "fractional_sites": [["Lu", 0.1756, 0.9793, 0.3496], ["Lu", 0.8244, 0.0207, 0.6504], ["Lu", 0.4271, 0.5476, 0.8579], ["Lu", 0.5729, 0.4524, 0.1421], ["B", 0.0, 0.0, 0.0], ["B", 0.27, 0.5055, 0.5405], ["B", 0.73, 0.4945, 0.4595], ["C", 0.0639, 0.9457, 0.1237], ["C", 0.9361, 0.0543, 0.8763], ["C", 0.3336, 0.5236, 0.6691], ["C", 0.6664, 0.4764, 0.3309]]}, "notes_on_the_results": {"doubts": ["The mean Hall coefficient's sign depends on the scattering: r²SCAN's for equal paths is the opposite of that for equal times, and so may be wrong.", "In r²SCAN its bands' parts of the mean Hall coefficient for equal paths nearly cancel, so unequal scattering could change even its sign.", "In r²SCAN its ρλ differs 3.5-fold between directions, so a polycrystal's Hall coefficient can lie far from this mean."]}, "run_times": ["r²SCAN relaxation of the crystal, with a search for lower electronic states, in our DFT code (11 atoms): 1,042 s on 32 vCPUs (Intel Xeon).", "r²SCAN Fermi sheets at 295 K, with their orbits in a magnetic field, in our DFT code (11 atoms): 263 s on 16 vCPUs (Intel Xeon).", "r²SCAN Fermi sheets at 0 K, with their orbits in a magnetic field, in our DFT code, 2 runs (11 atoms): 91 to 176 s each on 16 vCPUs (Intel Xeon).", "PBEsol Fermi sheets at 295 K, with their orbits in a magnetic field, in our DFT code (11 atoms): 238 s on 16 vCPUs (Intel Xeon).", "LAK Fermi sheets at 295 K, with their orbits in a magnetic field, in our DFT code (11 atoms): 371 s on 16 vCPUs (Intel Xeon).", "HSE06 Fermi sheets at 295 K, with their orbits in a magnetic field, in our DFT code (11 atoms): 238 s on 16 vCPUs (Intel Xeon).", "r²SCAN with spin–orbit coupling Fermi sheets at 295 K, with their orbits in a magnetic field, in our DFT code (11 atoms): 456 s on 16 vCPUs (Intel Xeon)."]}